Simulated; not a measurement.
{"material": "Ni2TiGa", "space_group": "Fm-3m (225)", "method": "Plane-wave PAW DFT in our DFT code, on a perfect, fully ordered crystal, which may really be disordered, or stable only at another pressure or temperature. The main method, r²SCAN, relaxed it at 0 K within its space group, and searched its primitive cell for a lower electronic or magnetic state. Its Fermi surface is in r²SCAN, PBEsol, LAK (the meta-GGA of Lebeda, Aschebrock and Kümmel), HSE06 and r²SCAN with spin–orbit coupling, all from that structure and any moments, with no further search. Spin–orbit coupling is left out unless it's named. The interpolated bands were cut into sheets at a row of energies, for a thermal mean at 295 K, and Chambers's formula was summed over the electrons' semiclassical orbits on them, without magnetic breakdown. Except in any section on phonons, the scattering isn't calculated. Every state is assumed to have either the same mean free path λ or the same relaxation time, whose size then cancels from the weak-field Hall coefficient.", "definitions": "The Hall tensor R is that of E = (R B) × J, and is negative for electrons. Its mean is a third of its trace. The Hall density is 1/|eR|, from that mean, and counts the carriers only for a single round pocket. ρλ is the resistivity times an equal path, and its mean is that of the mean conductivity. The Hall mobility is the size of the mean R over the mean resistivity, so in an anisotropic metal it mixes directions. It's left out where the anisotropy is extreme, or puts it above the mobility for every choice of axes. The ballistic conductance is per area of the named plane. x lies along a, y in the plane of a and b, and z at right angles to both.", "tests": "Our tests, as shares of a Hall tensor's largest component (or of 0.5e-10 m³/C, if that is more), for assumed scattering: in the main method, finer meshes and sheets moved about 4,000 metals' tensors at 0 K by a median 0.3%, about one in 100 by over 10%, and the worst by 56%. Our own sum over the triangles stands in for the orbits where the usual sheets failed, where ρλ differs over tenfold between directions, or where the tensors at 0 and 295 K lie very far apart. In PBEsol, VASP with BoltzTraP2 repeated 131 cells of up to 8 atoms within a median 2.5% for equal paths and 5% for equal times, though a tenth were over about 20% off, and the worst 73%. The finer settings moved the mean transverse magnetoresistance at 100 T nm by a median 0.3% of itself and up to 20%, where it's over 0.001%. HSE06's k-mesh is twice as coarse as the others', and neither it nor the phonons' meshes were tested.", "lab_check": "Our Hall coefficients missed their lab check, which was fixed beforehand for equal paths. In 15 nonmagnetic compounds at room temperature, two of them silicides and none an aluminide, the main method's differed from the measured ones by a median 59%, with one sign wrong, and 5 of 14 elements' signs were wrong too. For equal times the compounds' differed by 57%, with no sign wrong. With the phonons' own scattering they differed by 39%, with no sign wrong, in the 14 that gave a value. Most of the measurements are of films or were read off figures, and three doubtful ones were left out. Other studies of three of our worst misses, which we looked for only afterwards, differ from those used by up to tenfold and lie nearer to ours, so these figures may overstate our errors up to twofold.", "series": ["Crystals in Fm-3m with 1 Ga, 2 Ni and 1 X in the primitive cell: Hall coefficients", "Crystals in Fm-3m with 2 Ni, 1 Ti and 1 X in the primitive cell: Hall coefficients"], "doubts": ["Some of these results are doubtful; see the notes after them."], "with_the_phonons'_scattering": {"method": "The linearised Boltzmann equation was solved at 295 K, at each functional's own 0 K lattice and without spin–orbit coupling, with harmonic phonons and their couplings from density-functional perturbation theory. It leaves out thermal expansion, anharmonicity, defects and all other scattering. The mean free path is ρλ over the resistivity, averaged over three axes.", "no_result": {"r²SCAN": "Its harmonic phonons have imaginary modes, of up to 1.5i meV, beside which the scattering has no converged value.", "PBEsol": "Its harmonic phonons have imaginary modes, of up to 2.9i meV, beside which the scattering has no converged value.", "RPBE": "Its harmonic phonons have imaginary modes, of up to 1.6i meV, beside which the scattering has no converged value."}}, "Hall_coefficient_at_295_K_for_assumed_scattering_1e-10_m3_C": {"r²SCAN": {"equal_mean_free_paths": -0.129, "equal_relaxation_times": 0.584}, "PBEsol": {"equal_mean_free_paths": -0.08, "equal_relaxation_times": 0.495}, "LAK": {"equal_mean_free_paths": -0.143, "equal_relaxation_times": 0.777}, "HSE06": {"equal_mean_free_paths": -0.118, "equal_relaxation_times": 1.14}, "r²SCAN with spin–orbit coupling": {"equal_mean_free_paths": -0.156, "equal_relaxation_times": 0.568}}, "its_mean_for_equal_paths": {"sign": "All 5 methods with a value have it negative, though they share that assumption.", "range_across_methods_1e-10_m3_C": 0.076, "as_percent_of_their_mean_size": 61.0, "equal_times_give_the_opposite_sign_in": ["r²SCAN", "PBEsol", "LAK", "HSE06", "r²SCAN with spin–orbit coupling"]}, "by_band_in_r²SCAN_for_equal_paths": {"about": "The bands near the Fermi level, upwards in energy, but for those with next to no part. Two that a screw axis sticks together on a face of the zone count as one.", "bands": [{"percent_of_the_conductivity": 9.7, "part_of_the_mean_Hall_coefficient_1e-10_m3_C": 1.15}, {"percent_of_the_conductivity": 78.8, "part_of_the_mean_Hall_coefficient_1e-10_m3_C": -0.372}, {"percent_of_the_conductivity": 11.5, "part_of_the_mean_Hall_coefficient_1e-10_m3_C": -0.904}]}, "magnetoresistance": {"about": "The rise of the resistivity in a field, in % and to no finer than 0.001, for equal paths. It depends only on the field times the path. A mean is over fields and currents along x, y and z. These values have no lab check.", "transverse_mean": {"r²SCAN": {"100 T nm": 1.2, "1000 T nm": 36.0}, "PBEsol": {"100 T nm": 1.3, "1000 T nm": 36.0}, "LAK": {"100 T nm": 1.3, "1000 T nm": 34.0}, "HSE06": {"100 T nm": 1.4, "1000 T nm": 33.0}, "r²SCAN with spin–orbit coupling": {"100 T nm": 1.2, "1000 T nm": 35.0}}, "longitudinal_mean": {"r²SCAN": {"100 T nm": 0.85, "1000 T nm": 13.0}, "PBEsol": {"100 T nm": 0.86, "1000 T nm": 13.0}, "LAK": {"100 T nm": 0.81, "1000 T nm": 12.0}, "HSE06": {"100 T nm": 0.95, "1000 T nm": 13.0}, "r²SCAN with spin–orbit coupling": {"100 T nm": 0.76, "1000 T nm": 13.0}}}, "Fermi_surface": {"r²SCAN": {"rho_lambda_1e-16_ohm_m2": 9.71, "mean_speed_1e5_m_s": 3.18, "ballistic_conductance_1e15_S_m2": {"(001)": 0.705, "(110)": 0.775, "(111)": 0.822}}, "PBEsol": {"rho_lambda_1e-16_ohm_m2": 9.71, "mean_speed_1e5_m_s": 2.99, "ballistic_conductance_1e15_S_m2": {"(001)": 0.704, "(110)": 0.774, "(111)": 0.822}}, "LAK": {"rho_lambda_1e-16_ohm_m2": 10.1, "mean_speed_1e5_m_s": 3.11, "ballistic_conductance_1e15_S_m2": {"(001)": 0.67, "(110)": 0.744, "(111)": 0.788}}, "HSE06": {"rho_lambda_1e-16_ohm_m2": 10.6, "mean_speed_1e5_m_s": 4.25, "ballistic_conductance_1e15_S_m2": {"(001)": 0.649, "(110)": 0.713, "(111)": 0.752}}, "r²SCAN with spin–orbit coupling": {"rho_lambda_1e-16_ohm_m2": 9.77, "mean_speed_1e5_m_s": 3.17, "ballistic_conductance_1e15_S_m2": {"(001)": 0.7, "(110)": 0.77, "(111)": 0.817}}}, "at_0_K": {"Hall_coefficient_1e-10_m3_C": {"r²SCAN": {"equal_mean_free_paths": -0.143, "equal_relaxation_times": 0.509}}, "largest_change_of_a_component_with_finer_meshes_and_sheets_in_r²SCAN": {"equal_mean_free_paths": {"1e-10_m3_C": 0.001, "percent_of_the_largest_component": 1.0}, "equal_relaxation_times": {"1e-10_m3_C": 0.005, "percent_of_the_largest_component": 1.0}}}, "copper_calculated_likewise": {"Hall_coefficient_at_295_K_1e-10_m3_C": {"with_the_phonons'_scattering": {"r²SCAN": -0.399, "PBEsol": -0.389, "RPBE": -0.477}, "equal_mean_free_paths": {"r²SCAN": -0.357, "PBEsol": -0.358, "LAK": -0.35, "HSE06": -0.375}, "equal_relaxation_times": {"r²SCAN": -0.452, "PBEsol": -0.453, "LAK": -0.444, "HSE06": -0.472}}, "transverse_magnetoresistance_at_100_T_nm_percent": {"r²SCAN": 0.027, "PBEsol": 0.027, "LAK": 0.027, "HSE06": 0.028}}, "structure_in_r²SCAN": {"conventional_cell": {"lengths_A": [5.8323, 5.8323, 5.8323], "angles_deg": [90.0, 90.0, 90.0]}, "primitive_vectors_A": [[0.0, 2.9162, 2.9162], [2.9162, 0.0, 2.9162], [2.9162, 2.9162, 0.0]], "fractional_sites": [["Ni", 0.25, 0.25, 0.25], ["Ni", 0.75, 0.75, 0.75], ["Ti", 0.0, 0.0, 0.0], ["Ga", 0.5, 0.5, 0.5]]}, "notes_on_the_results": {"doubts": ["In HSE06 the program warned of a possible lower state, with a gap or unpaired spins, though true metals can get that warning too. None was searched for.", "Its lattice has imaginary harmonic phonons at 295 K in r²SCAN, PBEsol and RPBE, of up to 2.9i meV. Whether the real crystal keeps this structure wasn't calculated.", "The mean Hall coefficient's sign depends on the scattering: r²SCAN's for equal paths is the opposite of that for equal times, and so may be wrong.", "In r²SCAN its bands' parts of the mean Hall coefficient for equal paths nearly cancel, so unequal scattering could change even its sign."]}, "run_times": ["r²SCAN relaxation of the crystal, with a search for lower electronic states, in our DFT code (4 atoms): 135 s on 32 vCPUs (Intel Xeon).", "r²SCAN Fermi sheets at 295 K, with their orbits in a magnetic field, in our DFT code (4 atoms): 220 s on 16 vCPUs (AMD EPYC).", "r²SCAN Fermi sheets at 0 K, with their orbits in a magnetic field, in our DFT code, 2 runs (4 atoms): 27 to 44 s each on 16 vCPUs (AMD EPYC, Intel Xeon).", "PBEsol Fermi sheets at 295 K, with their orbits in a magnetic field, in our DFT code (4 atoms): 195 s on 16 vCPUs (AMD EPYC).", "LAK Fermi sheets at 295 K, with their orbits in a magnetic field, in our DFT code (4 atoms): 217 s on 16 vCPUs (Intel Xeon).", "HSE06 Fermi sheets at 295 K, with their orbits in a magnetic field, in our DFT code (4 atoms): 177 s on 16 vCPUs (AMD EPYC).", "r²SCAN with spin–orbit coupling Fermi sheets at 295 K, with their orbits in a magnetic field, in our DFT code (4 atoms): 119 s on 16 vCPUs (AMD EPYC 9R45).", "r²SCAN phonons and their Hall coefficient, in our DFT code (4 atoms): 852 s on 32 vCPUs (AMD EPYC 9755).", "PBEsol relaxation of the crystal, with a search for lower electronic states, in our DFT code (4 atoms): 21 s on 32 vCPUs (Intel Xeon).", "PBEsol phonons and their Hall coefficient, in our DFT code (4 atoms): 997 s on 32 vCPUs (Intel Xeon).", "RPBE relaxation of the crystal, with a search for lower electronic states, in our DFT code (4 atoms): 50 s on 32 vCPUs (Intel Xeon).", "RPBE phonons and their Hall coefficient, in our DFT code (4 atoms): 412 s on 32 vCPUs (AMD EPYC)."]}